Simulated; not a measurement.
{"subject": "3C-SiC with Ge on 3.7% of the Si sites (1.8×10²¹ cm⁻³)", "series": ["Dopants on 3.7% of the Si sites of 3C-SiC (1.8×10²¹ cm⁻³)", "Ge on Si in 3C-SiC"], "host": {"name": "3C-SiC", "space_group": "F-43m", "conventional_vectors_ang": {"a": [4.357, 0.0, 0.0], "b": [0.0, 0.0, 4.357], "c": [0.0, -4.357, 0.0]}, "about": "Its lattice was relaxed beforehand in our DFT code, with r²SCAN.", "conduction_edge_at": "X", "valence_edge_at": "Γ"}, "cell": {"about": "One neutral dopant in a periodic cell with the undoped lattice, so the dopants form an ordered array, all of them substitutional, with no pairs, clusters or compensating defects. It doesn't show whether so much can be dissolved, or how much of it would be active in a real sample. In particular, one neutral dopant can't form a negative DX centre by taking another's electron.", "formula": "Si26C27Ge", "nearest_dopants_apart_ang": 9.2, "vectors_ang": [[0.0, 6.535, 6.535], [6.535, 0.0, 6.535], [6.535, 6.535, 0.0]]}, "structure": {"method": "r²SCAN in VASP 6.6.1 (our patched build), on a k-mesh of 3×3×3, through Γ, with our own optimiser. PBEsol first relaxed 6 starts with no symmetry in a cell of 64 atoms: the dopant on its site, with its neighbours moved out or in, with a bond broken in either of two ways, and shaken. r²SCAN then relaxed the lowest few there, each with the symmetry that it nearly had, and the best once more with no symmetry and a bond stretched. The lowest, and up to three others that might be lower at this concentration, were then relaxed in this cell. A form with less symmetry is taken only if it's lower by about 0.03 eV. In r²SCAN, a dopant whose valence differs from the replaced atom's began with a moment, and unless one is given lost it, or was lower without it. A hybrid's own relaxation, which wasn't run, might trap a carrier that this leaves free.", "site": "Si site, beside 4 C", "point_group": "-43m", "keeps_the_site's_symmetry": true, "dopant's_move_ang": 0.0, "bonds_ang": ["C 1.953", "C 1.953", "C 1.953", "C 1.953"], "the_replaced_atom's_bonds_ang": ["C 1.887", "C 1.887", "C 1.887", "C 1.887"], "atoms_near_the_dopant_ang": ["Ge 0.000 0.000 0.000", "C 1.128 -1.128 -1.128", "C 1.128 1.128 1.128", "C -1.128 -1.128 1.128", "C -1.128 1.128 -1.128", "Si 2.186 2.186 0.002", "Si -2.186 -2.186 0.002", "Si 2.186 0.002 2.186", "Si -0.003 -2.186 2.186", "Si -2.186 0.003 -2.186", "Si -0.003 2.186 -2.186", "Si 0.002 2.186 2.186", "Si -2.186 -0.003 2.186", "Si -2.186 2.186 -0.003", "Si 0.002 -2.186 -2.186", "Si 2.186 -0.003 -2.186", "Si 2.186 -2.186 -0.003", "C 3.267 1.089 -1.089", "C -1.089 -3.267 -1.089", "C 3.267 -1.089 1.089", "C 1.089 -3.267 1.089", "C -1.089 -1.089 -3.267", "C 1.089 1.089 -3.267", "C 1.089 -1.089 3.267", "C 1.089 3.267 -1.089", "C -3.267 -1.089 -1.089", "C -1.089 1.089 3.267", "C -1.089 3.267 1.089", "C -3.267 1.089 1.089"]}, "lattice_strain": {"method": "r²SCAN in VASP 6.6.1 (our patched build): the doped cell's stress, less the undoped cell's and corrected for the plane waves' cutoff and the forces left on its atoms, over the host's stiffness. This is the strain that would free the cell, to first order, averaged over the dopant's orientations. It includes the free carriers' own effect. The bands below are at the undoped lattice, and the gap's further change is the undoped host's under this strain, in r²SCAN.", "known_error": "Against measured lattices, for 17 dopants in Si, Ge, diamond, GaAs, GaSb and two oxides, the median error in the strain over the dopants' density was 0.25 Å³, or 9%, with every sign right, which passed our check. In those oxides, Nb's in SrTiO₃ was 1% too large, and Sn's in In₂O₃ 37% too small. It has no layered host.", "mean_linear_strain_percent": 0.185, "linear_strain_over_the_dopants'_density_ang3": 1.03, "gap's_further_change_eV": 0.004}, "bands": {"method": "Each method is a self-consistent run in VASP 6.6.1 (our patched build) on the structure above, with a Gaussian smearing of 0.08 eV and no spin–orbit coupling. Our own script unfolds its orbitals by projecting them on the host's Bloch states. A doped cell's band edge is where most of the weight of the host's edge state has gone, so the dopant's own states may lie in the gap beyond it. Where the dopant splits degenerate states, an edge or valley is the mean of those that fold onto one k-point of the cell. Changes are from the same cell with no dopant, and an edge's own shift is against the mean potential at the cores of the host's atoms beyond the dopant's neighbours. A share on an atom is that of the weight within all the atoms' spheres. Carriers count as free where over half of their orbital (or 35%, if that gives a whole number of them) lies on the host's few states nearest the edge, or nearly all on its nearest dozen, and the edge itself holds some. Two filled orbitals that share one such state evenly count as one. The plane waves reach 430 eV, with the PAW files C_GW, Ge_d_GW and Si_GW. The array folds host states near the conduction edge onto each other, and the dopant's self-consistent potential mixes them. The scattering potential is the root-mean-square matrix element between those that first become nearly level, about 0.89 eV from the edge and 0.96 Å⁻¹ apart, times the cell's volume. Where a second band is nearly level at the same wavevector, the mean includes the element with it too, which may be zero by symmetry. In the Born approximation the rate of scattering between them goes as its square. It isn't a mobility, and says nothing of scattering between other states. It's left out where the dopant mixes them strongly with further levels.", "known_error": "For 11 isovalent dopants in tetrahedral hosts and In₂O₃, HSE06's change of gap, with the lattice free, always had the measured sign, and a median error of 0.02 eV, or 18% (15 to 34% in the meta-GGAs). It missed our check on the differences between one host's dopants. In our tests on F in ZnO and Al in Si, a cutoff of 620 eV with finer grids moved the meta-GGAs' change of gap, Fermi level and mass by at most 1%. For Al in 54 atoms of Si, a finer k-mesh moved HSE06's by 3%, 1% and under 1%. The array's shape matters. For 147 dopants in two shapes of cell, scaled to one concentration, r²SCAN's change of gap differed by a median of 0.012 eV (28% of it), and for one in ten by over 0.04 eV, or more than its own size.", "HSE06, a screened hybrid": {"k_mesh": "2×2×2, through Γ", "spin": "It was run without spin.", "outcome": "It gives no free carriers.", "undoped_gap_eV": 2.224, "gap_change_eV": 0.006, "conduction_edge": {"shift_eV": 0.022, "weight_kept_percent": 99, "on_the_dopant_percent": 2.8}, "valence_edge": {"shift_eV": 0.016, "weight_kept_percent": 98, "on_the_dopant_percent": 1.8}, "gap_between_the_cell's_filled_and_empty_bands_at_the_k_points_run_eV": 2.23, "conduction_band_at_the_level_that_one_electron_for_each_dopant_would_reach": {"slope_over_the_undoped_band's": 1.0, "at_each_pair_of_k_points": [1.0, 1.0], "with_only_the_seven_nearest_put_down_to_the_array": 1.0, "with_the_array's_own_slowing": 0.99, "weight_kept_percent": 99, "on_the_dopant_percent": 2.7, "mostly_in_its_shell": "d", "on_the_replaced_atom_when_undoped_percent": 2.5}, "scattering_potential_for_electrons_eV_ang3": 4.0}, "r²SCAN, a meta-GGA": {"k_mesh": "6×6×6, through Γ", "spin": "It was run without spin.", "outcome": "It gives no free carriers.", "undoped_gap_eV": 1.72, "gap_change_eV": 0.007, "conduction_edge": {"shift_eV": 0.023, "weight_kept_percent": 99, "on_the_dopant_percent": 2.9}, "valence_edge": {"shift_eV": 0.016, "weight_kept_percent": 98, "on_the_dopant_percent": 1.8}, "gap_between_the_cell's_filled_and_empty_bands_at_the_k_points_run_eV": 1.727, "conduction_band_at_the_level_that_one_electron_for_each_dopant_would_reach": {"slope_over_the_undoped_band's": 1.0, "at_each_pair_of_k_points": [1.0, 1.0], "with_only_the_seven_nearest_put_down_to_the_array": 0.99, "with_the_array's_own_slowing": 0.99, "weight_kept_percent": 99, "on_the_dopant_percent": 2.7, "mostly_in_its_shell": "d", "on_the_replaced_atom_when_undoped_percent": 2.6}, "scattering_potential_for_electrons_eV_ang3": 5.0}, "TASK, a meta-GGA made for band gaps": {"k_mesh": "6×6×6, through Γ", "spin": "It was run without spin.", "outcome": "It gives no free carriers.", "undoped_gap_eV": 1.99, "gap_change_eV": 0.008, "conduction_edge": {"shift_eV": 0.027, "weight_kept_percent": 99, "on_the_dopant_percent": 3.0}, "valence_edge": {"shift_eV": 0.019, "weight_kept_percent": 98, "on_the_dopant_percent": 1.8}, "gap_between_the_cell's_filled_and_empty_bands_at_the_k_points_run_eV": 1.998, "conduction_band_at_the_level_that_one_electron_for_each_dopant_would_reach": {"slope_over_the_undoped_band's": 0.99, "at_each_pair_of_k_points": [0.99, 0.99], "with_only_the_seven_nearest_put_down_to_the_array": 0.99, "with_the_array's_own_slowing": 0.99, "weight_kept_percent": 99, "on_the_dopant_percent": 2.8, "mostly_in_its_shell": "p", "on_the_replaced_atom_when_undoped_percent": 2.6}, "scattering_potential_for_electrons_eV_ang3": 6.0}, "LAK, a meta-GGA made for gaps and bonding": {"k_mesh": "6×6×6, through Γ", "spin": "It was run without spin.", "outcome": "It gives no free carriers.", "undoped_gap_eV": 2.132, "gap_change_eV": 0.005, "conduction_edge": {"shift_eV": 0.024, "weight_kept_percent": 99, "on_the_dopant_percent": 2.9}, "valence_edge": {"shift_eV": 0.019, "weight_kept_percent": 98, "on_the_dopant_percent": 1.9}, "gap_between_the_cell's_filled_and_empty_bands_at_the_k_points_run_eV": 2.136, "conduction_band_at_the_level_that_one_electron_for_each_dopant_would_reach": {"slope_over_the_undoped_band's": 1.0, "at_each_pair_of_k_points": [1.0, 1.0], "with_only_the_seven_nearest_put_down_to_the_array": 1.0, "with_the_array's_own_slowing": 0.99, "weight_kept_percent": 99, "on_the_dopant_percent": 2.7, "mostly_in_its_shell": "p", "on_the_replaced_atom_when_undoped_percent": 2.6}, "scattering_potential_for_electrons_eV_ang3": 4.0}, "agreement": "The methods agree on the number of free carriers. At the undoped lattice the gap changes by no more than 0.01 eV in HSE06, r²SCAN, TASK and LAK."}, "run_times": ["PBEsol relaxation of a doped cell in VASP, 6 runs (64 atoms): 100 to 294 s each on 8 vCPUs (AMD EPYC).", "r²SCAN relaxation of a doped cell in VASP, 2 runs (54 to 64 atoms): 370 to 555 s each on 8 vCPUs (AMD EPYC).", "r²SCAN relaxation of a doped cell in VASP (64 atoms): 1,906 s on 16 vCPUs (AMD EPYC).", "r²SCAN stress of the doped cell in VASP (54 atoms): 727 s on 16 vCPUs (AMD EPYC).", "r²SCAN stress of the undoped cell in VASP (54 atoms): 946 s on 16 vCPUs (AMD EPYC).", "r²SCAN bands of the doped cell in VASP (54 atoms): 461 s on 16 vCPUs (AMD EPYC).", "r²SCAN bands of the undoped cell in VASP (54 atoms): 290 s on 32 vCPUs (AMD EPYC).", "TASK bands of the doped cell in VASP (54 atoms): 368 s on 16 vCPUs (AMD EPYC).", "TASK bands of the undoped cell in VASP (54 atoms): 281 s on 32 vCPUs (AMD EPYC).", "LAK bands of the doped cell in VASP (54 atoms): 514 s on 16 vCPUs (AMD EPYC).", "LAK bands of the undoped cell in VASP (54 atoms): 185 s on 32 vCPUs (AMD EPYC).", "HSE06 bands of the doped cell in VASP (54 atoms): 735 s on 32 vCPUs (AMD EPYC).", "HSE06 bands of the undoped cell in VASP (54 atoms): 995 s on 32 vCPUs (AMD EPYC)."]}